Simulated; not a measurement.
{"material": "amorphous La₄₄Ti₂₆Ca₂₄W₆", "nominal_atomic_percent": {"Ca": 24.0, "La": 44.0, "Ti": 26.0, "W": 6.0}, "how_its_cells_were_made": "The learned potential PET-MAD-S 1.6 cooled 6 melts of about 100 atoms (starting temperature 1600 to 1900 K) at 18 to 21 K/ps, with its pressure corrected to DFT's, to 45% of their starting temperature, and then to 300 K in a few ps. VASP, in r²SCAN at one k-point, without spin, then relaxed each glass's atoms and volume at 0 K. So fast a quench leaves more disorder than a real glass has, and the composition may really crystallise or unmix.", "caution": "Some of these results are doubtful; see the notes after them.", "cell": "Number 2 of 6. One cell's values scatter about the glass's.", "atoms_in_the_cell": {"Ca": 24, "La": 44, "Ti": 26, "W": 6}, "structure": {"method": "A learned potential's quench, relaxed in r²SCAN by VASP.", "cubic_cell_side_angstrom": 14.778, "positions_angstrom": {"Ca": [[7.6, 2.51, 12.95], [10.5, 0.2, 7.26], [11.24, 7.65, 8.33], [12.79, 14.12, 4.02], [6.85, 8.85, 14.23], [9.13, 4.97, 10.25], [9.33, 0.52, 1.43], [9.42, 12.15, 4.65], [6.8, 14.1, 6.08], [5.5, 14.63, 14.5], [0.2, 0.68, 11.44], [8.88, 4.64, 1.57], [13.46, 9.31, 10.75], [9.65, 8.64, 1.98], [2.18, 13.59, 13.84], [7.73, 11.94, 1.04], [3.62, 13.4, 2.98], [9.6, 2.61, 4.57], [9.78, 6.67, 13.47], [12.43, 9.95, 4.26], [6.17, 11.74, 11.96], [12.19, 11.51, 7.47], [0.39, 11.56, 1.66], [6.72, 0.28, 9.73]], "La": [[2.5, 9.66, 4.19], [11.22, 3.12, 13.69], [0.56, 12.23, 9.62], [12.81, 5.87, 11.76], [12.79, 5.58, 1.42], [10.24, 1.23, 10.68], [11.55, 4.09, 7.57], [5.19, 3.82, 10.18], [11.14, 6.15, 4.62], [3.59, 13.81, 10.6], [5.87, 6.03, 12.74], [0.45, 4.09, 3.33], [4.0, 10.73, 14.75], [0.69, 0.8, 1.52], [11.72, 13.21, 10.59], [11.52, 11.98, 1.02], [14.75, 3.64, 13.62], [12.41, 2.35, 1.78], [5.95, 1.48, 3.01], [13.32, 2.69, 5.44], [14.1, 12.02, 12.89], [12.57, 14.62, 14.06], [8.6, 8.48, 5.81], [4.93, 2.46, 6.03], [14.7, 8.05, 2.76], [12.71, 3.02, 10.22], [6.1, 10.62, 4.0], [1.89, 1.14, 4.96], [12.93, 8.67, 14.52], [7.9, 8.52, 10.55], [0.53, 9.32, 7.19], [7.77, 3.16, 7.56], [5.28, 3.99, 0.75], [6.8, 5.31, 4.75], [5.45, 7.49, 2.61], [3.35, 13.4, 6.95], [10.27, 10.39, 12.62], [14.66, 6.39, 6.03], [9.15, 13.73, 12.9], [8.62, 11.79, 8.92], [2.66, 2.24, 8.7], [3.33, 2.34, 12.91], [14.17, 0.33, 7.93], [0.85, 12.04, 5.54]], "Ti": [[2.91, 10.76, 8.85], [1.94, 8.63, 10.19], [0.13, 6.41, 9.42], [0.14, 3.88, 8.06], [2.96, 6.11, 10.62], [5.45, 11.82, 8.7], [5.31, 6.89, 9.54], [7.27, 6.44, 7.76], [2.17, 4.13, 5.99], [0.99, 4.24, 10.83], [1.03, 6.86, 14.76], [4.22, 10.3, 6.56], [3.25, 8.13, 12.83], [1.11, 9.51, 13.72], [3.27, 6.64, 5.2], [3.34, 7.96, 7.84], [2.8, 5.32, 13.31], [2.51, 6.19, 2.29], [2.54, 8.66, 1.22], [3.6, 3.95, 3.5], [6.22, 9.17, 8.26], [2.22, 3.79, 0.88], [0.83, 6.94, 12.07], [4.55, 9.32, 10.44], [4.64, 5.39, 7.26], [2.63, 10.78, 11.76]], "W": [[3.35, 1.82, 1.93], [6.75, 11.0, 6.6], [5.45, 7.87, 6.15], [2.19, 5.52, 8.14], [9.36, 5.49, 6.78], [4.09, 6.91, 0.22]]}}, "density": {"method": "The volume that VASP's r²SCAN gave after the learned potential's quench.", "known_error": "Against 31 measured amorphous metals it was 3% high on average, and its root-mean-square error in a change was 9%.", "g_per_cm3": 4.85}, "resistivity": {"method": "Calculated by the Kubo–Greenwood formula, in r²SCAN without spin, by our plane-wave PAW DFT code, at 500 eV on a shifted 3×3×3 mesh. The formula's delta function is broadened to a half-width of 0.1 eV at 1/e of its height. The conductivity is averaged over the axes. The structure is VASP's relaxed one, with no thermal motion, so the temperature enters only by the Fermi function. Spin–orbit coupling, localisation beyond the cell, and a real sample's impurities, voids and surfaces are left out.", "known_error": "It narrowly missed our bar on 93 measured amorphous metals with under 40% of Mn, Fe and Co. It was about 10% low on average, and the root-mean-square error of the logarithm was 26% (32% among films), against 53% for one constant. By a split made afterwards, the 71 that are based on transition metals give 21% against 28%, with 83% of clearly different pairs in the right order, where our bar is 85%. All ten that measure over 300 µΩ cm came out at 0.4 to 0.7 of that. Only one of the 93 held nitrogen, and none was a boride or phosphide of an early transition metal.", "at_300_k_microohm_cm": 200.0, "at_other_broadenings_microohm_cm": {"0.05 eV": 202.0, "0.2 eV": 195.0, "0.4 eV": 180.0}, "notes_on_the_results": {"cautions": ["Among the checked alloys that were calculated at 100 to 200 µΩ cm, one constant did as well as this method (22%), so a small difference from another such alloy may not be real."]}}, "density_of_states": {"method": "Our sums over the same levels, in r²SCAN without spin, by our plane-wave PAW DFT code, each broadened by exp(−x²/s²) with s = 0.15 eV, and counting both spins.", "known_error": "It wasn't checked against measurements. A measured Sommerfeld coefficient is larger than the bare one, by the electrons' coupling to vibrations and spins.", "at_the_fermi_level_per_ev_and_atom": 1.2}, "notes_on_the_results": {"caution": ["Some or all of this alloy's cells have partly unmixed, into domains about as wide as a cell. So the values can depend on the cell's size, and needn't be a uniform glass's."]}, "run_times": ["r²SCAN ground state and Kubo–Greenwood sums in our DFT code (100 atoms): 568 s on 60 vCPUs (Intel Xeon)."]}